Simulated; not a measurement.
{"material": "amorphous B₀.₅Hf₀.₅O₁.₀₇N₀.₄₆ on GaN", "family": "amorphous insulators on GaN and silicon carbide", "design": {"channel": "GaN", "host": "Hf", "guest": "B", "share": 0.5, "nitrogen": 0.3}, "what": "one periodic stack of amorphous B₀.₅Hf₀.₅O₁.₀₇N₀.₄₆ and GaN(0001), with two interfaces", "formula": "Ga120Hf24B24H18N144O57", "method": "Quenched from the melt with the learned potential PET-MAD, and partly relaxed in r²SCAN with the channel's inner planes held. The barriers use this stack's line-up, HSE06 edges for the channel, and dielectric-dependent PBE0 edges for the vibrating glass. The channel is two mirrored halves, whose backs are capped with hydrogen and face each other across a gap.", "check_against_measurements": {"summary": "Barriers for holes were compared with 18 photoemission values from three groups, mostly of simple oxides on GaN. A change of insulator within one group's values was 0.63 eV off, against 1.03 eV for predicting no change, but among the metal oxides alone it was hardly better than predicting no change. Barriers for electrons failed the same check (1.6 eV off, no better than no change), and oxynitrides, the interface's own dipole and the other properties are unchecked.", "properties": {"barrier for holes": {"bar": "missed, with an error in a change of 0.63 eV, where 0.5 was allowed and predicting no change gives 1.03", "least_change_taken_as_resolved": "0.65 eV"}}, "failed": {"barrier for electrons": "an error in a change of 1.63 eV, against a bar of 0.50 and 1.60 for predicting no change"}}, "known_limit": "Against 12 measured cases on GaN and SiC, ten of this method's conduction edges were within about 0.8 eV, as often high as low. MgO's was about 3 eV too low, and that of an oxide of Al and Ti 1.5 eV too high. So a change in the barrier for electrons between insulators was no better than predicting none.", "caveats": ["By our own rule, a cell is partly crystallised if its cations' strongest Bragg peak is over half a perfect crystal's. Glassy ones have 0.15 to 0.4 of it, and some lie between.", "The hybrid's gaps of these glasses can miss those of real films by about 2 eV either way. Silica's is 9.9 eV against a measured 8.9 (Afanas'ev and Stesmans, 2000), and MgO's barriers on GaN are 2.3 eV for holes and 0.1 for electrons, against a measured 1.2 and 2.8 (Supardan and colleagues, 2019)."], "against_photoemission": "This very pair wasn't compared. In the check's HfO₂ on GaN, the barrier for holes is 0.31 eV above the median of 2 series of measurements (whose values span 1.3 eV). Nitrogen moves the valence edge, and this design may miss by another amount.", "quench_ps": 14.1, "partly_crystallised": false, "strongest_bragg_peak_of_the_cations": 0.155, "barriers_ev": {"electrons": 2.155, "holes": 0.044}, "r2scan_gap_at_one_k_point_ev": 1.147, "largest_force_left_ev_angstrom": 0.295, "structure_from_learned_potential": {"lattice_angstrom": [[9.567, 5.524, 0.0], [-9.567, 5.524, 0.0], [0.0, 0.0, 44.55]], "sites_fractional": [["Ga", 0.9943, 0.5018, 0.6316], ["Ga", 0.162, 0.8331, 0.6297], ["Ga", 0.9896, 0.9944, 0.6303], ["Ga", 0.1502, 0.3295, 0.6319], ["Ga", 0.3274, 0.6577, 0.6325], ["Ga", 0.3258, 0.1705, 0.631], ["Ga", 0.4981, 0.4975, 0.6291], ["Ga", 0.6585, 0.8372, 0.6288], ["Ga", 0.493, 0.003, 0.6284], ["Ga", 0.6632, 0.3319, 0.628], ["Ga", 0.8317, 0.672, 0.6222], ["Ga", 0.8297, 0.1691, 0.6206], ["N", 0.1652, 0.6652, 0.6168], ["N", 0.3262, 0.0034, 0.6157], ["N", 0.1546, 0.1641, 0.6164], ["N", 0.3279, 0.4936, 0.6163], ["N", 0.4889, 0.8306, 0.6167], ["N", 0.4967, 0.3315, 0.6152], ["N", 0.6618, 0.669, 0.6155], ["N", 0.8267, 0.0, 0.6141], ["N", 0.6618, 0.1654, 0.6128], ["N", 0.8287, 0.5024, 0.6152], ["N", 0.9994, 0.8342, 0.6131], ["N", 0.9938, 0.3375, 0.6136], ["Ga", 0.1672, 0.6665, 0.5724], ["Ga", 0.3319, 0.0008, 0.5717], ["Ga", 0.1652, 0.1668, 0.5723], ["Ga", 0.3319, 0.4991, 0.5722], ["Ga", 0.4973, 0.8323, 0.5719], ["Ga", 0.4988, 0.3325, 0.5713], ["Ga", 0.6646, 0.6664, 0.5705], ["Ga", 0.8334, 0.9988, 0.5702], ["Ga", 0.6647, 0.1662, 0.5694], ["Ga", 0.8337, 0.499, 0.5707], ["Ga", 0.0021, 0.835, 0.57], ["Ga", 0.002, 0.3357, 0.5702], ["N", 0.0, 0.5, 0.5571], ["N", 0.1667, 0.8333, 0.5571], ["N", 0.0, 0.0, 0.5571], ["N", 0.1667, 0.3333, 0.5571], ["N", 0.3333, 0.6667, 0.5571], ["N", 0.3333, 0.1667, 0.5571], ["N", 0.5, 0.5, 0.5571], ["N", 0.6667, 0.8333, 0.5571], ["N", 0.5, 0.0, 0.5571], ["N", 0.6667, 0.3333, 0.5571], ["N", 0.8333, 0.6667, 0.5571], ["N", 0.8333, 0.1667, 0.5571], ["Ga", 0.0, 0.5, 0.5132], ["Ga", 0.1667, 0.8333, 0.5132], ["Ga", 0.0, 0.0, 0.5132], ["Ga", 0.1667, 0.3333, 0.5132], ["Ga", 0.3333, 0.6667, 0.5132], ["Ga", 0.3333, 0.1667, 0.5132], ["Ga", 0.5, 0.5, 0.5132], ["Ga", 0.6667, 0.8333, 0.5132], ["Ga", 0.5, 0.0, 0.5132], ["Ga", 0.6667, 0.3333, 0.5132], ["Ga", 0.8333, 0.6667, 0.5132], ["Ga", 0.8333, 0.1667, 0.5132], ["N", 0.1667, 0.6667, 0.4988], ["N", 0.3333, 1.0, 0.4988], ["N", 0.1667, 0.1667, 0.4988], ["N", 0.3333, 0.5, 0.4988], ["N", 0.5, 0.8333, 0.4988], ["N", 0.5, 0.3333, 0.4988], ["N", 0.6667, 0.6667, 0.4988], ["N", 0.8333, 1.0, 0.4988], ["N", 0.6667, 0.1667, 0.4988], ["N", 0.8333, 0.5, 0.4988], ["N", 0.0, 0.8333, 0.4988], ["N", 1.0, 0.3333, 0.4988], ["Ga", 0.1667, 0.6667, 0.4549], ["Ga", 0.3333, 1.0, 0.4549], ["Ga", 0.1667, 0.1667, 0.4549], ["Ga", 0.3333, 0.5, 0.4549], ["Ga", 0.5, 0.8333, 0.4549], ["Ga", 0.5, 0.3333, 0.4549], ["Ga", 0.6667, 0.6667, 0.4549], ["Ga", 0.8333, 1.0, 0.4549], ["Ga", 0.6667, 0.1667, 0.4549], ["Ga", 0.8333, 0.5, 0.4549], ["Ga", 0.0, 0.8333, 0.4549], ["Ga", 1.0, 0.3333, 0.4549], ["N", 0.0, 0.5, 0.4405], ["N", 0.1667, 0.8333, 0.4405], ["N", 0.0, 0.0, 0.4405], ["N", 0.1667, 0.3333, 0.4405], ["N", 0.3333, 0.6667, 0.4405], ["N", 0.3333, 0.1667, 0.4405], ["N", 0.5, 0.5, 0.4405], ["N", 0.6667, 0.8333, 0.4405], ["N", 0.5, 0.0, 0.4405], ["N", 0.6667, 0.3333, 0.4405], ["N", 0.8333, 0.6667, 0.4405], ["N", 0.8333, 0.1667, 0.4405], ["Ga", 0.0, 0.5, 0.3966], ["Ga", 0.1667, 0.8333, 0.3966], ["Ga", 0.0, 0.0, 0.3966], ["Ga", 0.1667, 0.3333, 0.3966], ["Ga", 0.3333, 0.6667, 0.3966], ["Ga", 0.3333, 0.1667, 0.3966], ["Ga", 0.5, 0.5, 0.3966], ["Ga", 0.6667, 0.8333, 0.3966], ["Ga", 0.5, 0.0, 0.3966], ["Ga", 0.6667, 0.3333, 0.3966], ["Ga", 0.8333, 0.6667, 0.3966], ["Ga", 0.8333, 0.1667, 0.3966], ["N", 0.1667, 0.6667, 0.3822], ["N", 0.3333, 1.0, 0.3822], ["N", 0.1667, 0.1667, 0.3822], ["N", 0.3333, 0.5, 0.3822], ["N", 0.5, 0.8333, 0.3822], ["N", 0.5, 0.3333, 0.3822], ["N", 0.6667, 0.6667, 0.3822], ["N", 0.8333, 1.0, 0.3822], ["N", 0.6667, 0.1667, 0.3822], ["N", 0.8333, 0.5, 0.3822], ["N", 0.0, 0.8333, 0.3822], ["N", 1.0, 0.3333, 0.3822], ["H", 0.3333, 1.0, 0.3593], ["H", 0.1667, 0.1667, 0.3593], ["H", 0.3333, 0.5, 0.3593], ["H", 0.5, 0.8333, 0.3593], ["H", 0.6667, 0.6667, 0.3593], ["H", 0.6667, 0.1667, 0.3593], ["H", 0.8333, 0.5, 0.3593], ["H", 0.0, 0.8333, 0.3593], ["H", 1.0, 0.3333, 0.3593], ["Ga", 0.9933, 0.4946, 0.0027], ["Ga", 0.1633, 0.8302, 0.0022], ["Ga", 0.002, 0.0018, 0.0007], ["Ga", 0.1641, 0.333, 0.9992], ["Ga", 0.3302, 0.6653, 0.9975], ["Ga", 0.3347, 0.1693, 0.9982], ["Ga", 0.5013, 0.4981, 0.9993], ["Ga", 0.6747, 0.8285, 0.9995], ["Ga", 0.4996, 0.9995, 0.007], ["Ga", 0.6639, 0.3358, 0.9997], ["Ga", 0.8308, 0.6643, 0.0034], ["Ga", 0.8288, 0.159, 0.998], ["N", 0.1662, 0.663, 0.0141], ["N", 0.3321, 0.9996, 0.0143], ["N", 0.1688, 0.1693, 0.0136], ["N", 0.3316, 0.5013, 0.0123], ["N", 0.5006, 0.8301, 0.0116], ["N", 0.4982, 0.331, 0.0152], ["N", 0.6632, 0.6621, 0.0159], ["N", 0.8352, 0.0005, 0.0152], ["N", 0.6668, 0.1677, 0.0134], ["N", 0.8298, 0.4971, 0.0162], ["N", 0.9989, 0.8346, 0.0154], ["N", 0.9947, 0.3262, 0.0141], ["Ga", 0.1671, 0.6659, 0.0584], ["Ga", 0.332, 0.0011, 0.059], ["Ga", 0.1673, 0.1674, 0.0579], ["Ga", 0.3333, 0.4999, 0.0574], ["Ga", 0.5003, 0.8308, 0.0583], ["Ga", 0.4999, 0.3332, 0.0582], ["Ga", 0.6657, 0.6657, 0.0589], ["Ga", 0.8341, 0.0006, 0.0583], ["Ga", 0.6693, 0.1693, 0.0586], ["Ga", 0.8325, 0.4994, 0.0593], ["Ga", 0.9994, 0.834, 0.059], ["Ga", 0.9993, 0.3314, 0.0581], ["N", 0.0, 0.5, 0.0727], ["N", 0.1667, 0.8333, 0.0727], ["N", 0.0, 0.0, 0.0727], ["N", 0.1667, 0.3333, 0.0727], ["N", 0.3333, 0.6667, 0.0727], ["N", 0.3333, 0.1667, 0.0727], ["N", 0.5, 0.5, 0.0727], ["N", 0.6667, 0.8333, 0.0727], ["N", 0.5, 0.0, 0.0727], ["N", 0.6667, 0.3333, 0.0727], ["N", 0.8333, 0.6667, 0.0727], ["N", 0.8333, 0.1667, 0.0727], ["Ga", 0.0, 0.5, 0.1166], ["Ga", 0.1667, 0.8333, 0.1166], ["Ga", 0.0, 0.0, 0.1166], ["Ga", 0.1667, 0.3333, 0.1166], ["Ga", 0.3333, 0.6667, 0.1166], ["Ga", 0.3333, 0.1667, 0.1166], ["Ga", 0.5, 0.5, 0.1166], ["Ga", 0.6667, 0.8333, 0.1166], ["Ga", 0.5, 0.0, 0.1166], ["Ga", 0.6667, 0.3333, 0.1166], ["Ga", 0.8333, 0.6667, 0.1166], ["Ga", 0.8333, 0.1667, 0.1166], ["N", 0.1667, 0.6667, 0.131], ["N", 0.3333, 1.0, 0.131], ["N", 0.1667, 0.1667, 0.131], ["N", 0.3333, 0.5, 0.131], ["N", 0.5, 0.8333, 0.131], ["N", 0.5, 0.3333, 0.131], ["N", 0.6667, 0.6667, 0.131], ["N", 0.8333, 1.0, 0.131], ["N", 0.6667, 0.1667, 0.131], ["N", 0.8333, 0.5, 0.131], ["N", 0.0, 0.8333, 0.131], ["N", 1.0, 0.3333, 0.131], ["Ga", 0.1667, 0.6667, 0.1749], ["Ga", 0.3333, 1.0, 0.1749], ["Ga", 0.1667, 0.1667, 0.1749], ["Ga", 0.3333, 0.5, 0.1749], ["Ga", 0.5, 0.8333, 0.1749], ["Ga", 0.5, 0.3333, 0.1749], ["Ga", 0.6667, 0.6667, 0.1749], ["Ga", 0.8333, 1.0, 0.1749], ["Ga", 0.6667, 0.1667, 0.1749], ["Ga", 0.8333, 0.5, 0.1749], ["Ga", 0.0, 0.8333, 0.1749], ["Ga", 1.0, 0.3333, 0.1749], ["N", 0.0, 0.5, 0.1893], ["N", 0.1667, 0.8333, 0.1893], ["N", 0.0, 0.0, 0.1893], ["N", 0.1667, 0.3333, 0.1893], ["N", 0.3333, 0.6667, 0.1893], ["N", 0.3333, 0.1667, 0.1893], ["N", 0.5, 0.5, 0.1893], ["N", 0.6667, 0.8333, 0.1893], ["N", 0.5, 0.0, 0.1893], ["N", 0.6667, 0.3333, 0.1893], ["N", 0.8333, 0.6667, 0.1893], ["N", 0.8333, 0.1667, 0.1893], ["Ga", 0.0, 0.5, 0.2332], ["Ga", 0.1667, 0.8333, 0.2332], ["Ga", 0.0, 0.0, 0.2332], ["Ga", 0.1667, 0.3333, 0.2332], ["Ga", 0.3333, 0.6667, 0.2332], ["Ga", 0.3333, 0.1667, 0.2332], ["Ga", 0.5, 0.5, 0.2332], ["Ga", 0.6667, 0.8333, 0.2332], ["Ga", 0.5, 0.0, 0.2332], ["Ga", 0.6667, 0.3333, 0.2332], ["Ga", 0.8333, 0.6667, 0.2332], ["Ga", 0.8333, 0.1667, 0.2332], ["N", 0.1667, 0.6667, 0.2476], ["N", 0.3333, 1.0, 0.2476], ["N", 0.1667, 0.1667, 0.2476], ["N", 0.3333, 0.5, 0.2476], ["N", 0.5, 0.8333, 0.2476], ["N", 0.5, 0.3333, 0.2476], ["N", 0.6667, 0.6667, 0.2476], ["N", 0.8333, 1.0, 0.2476], ["N", 0.6667, 0.1667, 0.2476], ["N", 0.8333, 0.5, 0.2476], ["N", 0.0, 0.8333, 0.2476], ["N", 1.0, 0.3333, 0.2476], ["H", 0.3333, 1.0, 0.2705], ["H", 0.1667, 0.1667, 0.2705], ["H", 0.3333, 0.5, 0.2705], ["H", 0.5, 0.8333, 0.2705], ["H", 0.6667, 0.6667, 0.2705], ["H", 0.6667, 0.1667, 0.2705], ["H", 0.8333, 0.5, 0.2705], ["H", 0.0, 0.8333, 0.2705], ["H", 1.0, 0.3333, 0.2705], ["N", 0.9745, 0.4755, 0.6725], ["Hf", 0.1207, 0.493, 0.932], ["N", 0.3139, 0.212, 0.6724], ["B", 0.0216, 0.3861, 0.6852], ["O", 0.0907, 0.9124, 0.7886], ["O", 0.3437, 0.345, 0.8506], ["O", 0.6273, 0.9463, 0.7275], ["O", 0.542, 0.587, 0.8079], ["Hf", 0.0221, 0.1612, 0.9302], ["O", 0.4575, 0.6908, 0.7661], ["O", 0.0298, 0.0198, 0.9578], ["O", 0.0026, 0.2915, 0.8348], ["B", 0.7076, 0.4762, 0.8749], ["O", 0.5331, 0.9952, 0.8636], ["Hf", 0.6346, 0.8096, 0.8044], ["Hf", 0.2367, 0.0867, 0.8656], ["O", 0.5145, 0.0528, 0.6679], ["Hf", 0.4461, 0.4814, 0.7705], ["N", 0.0835, 0.5294, 0.7739], ["O", 0.3524, 0.1805, 0.9577], ["O", 0.4584, 0.8024, 0.8195], ["N", 0.7697, 0.2642, 0.8453], ["O", 0.9926, 0.9393, 0.7414], ["O", 0.8428, 0.6595, 0.9619], ["O", 0.8527, 0.6753, 0.9048], ["Hf", 0.7138, 0.5716, 0.8213], ["N", 0.9235, 0.9116, 0.6677], ["B", 0.5751, 0.5082, 0.6982], ["O", 0.9677, 0.4742, 0.9618], ["O", 0.0459, 0.1649, 0.7801], ["O", 0.0019, 0.8969, 0.8677], ["B", 0.4607, 0.2513, 0.8096], ["O", 0.6686, 0.3517, 0.9582], ["O", 0.1388, 0.3377, 0.9564], ["O", 0.8829, 0.2263, 0.7684], ["N", 0.5975, 0.4852, 0.86], ["O", 0.6659, 0.8424, 0.67], ["Hf", 0.1926, 0.3214, 0.8224], ["B", 0.2678, 0.1158, 0.6931], ["N", 0.9773, 0.6684, 0.7945], ["B", 0.8779, 0.2187, 0.8492], ["O", 0.2501, 0.5276, 0.8365], ["O", 0.2424, 0.5197, 0.7204], ["B", 0.2205, 0.7983, 0.6892], ["O", 0.402, 0.1628, 0.8954], ["Hf", 0.0406, 0.7281, 0.8782], ["O", 0.694, 0.1641, 0.7041], ["Hf", 0.578, 0.1898, 0.8774], ["O", 0.026, 0.5883, 0.912], ["B", 0.262, 0.3763, 0.8956], ["Hf", 0.2868, 0.6426, 0.7957], ["N", 0.836, 0.5267, 0.8541], ["Hf", 0.8433, 0.4595, 0.709], ["O", 0.3419, 0.0708, 0.7668], ["B", 0.1119, 0.7984, 0.7948], ["O", 0.2273, 0.271, 0.7331], ["O", 0.3339, 0.6089, 0.6737], ["Hf", 0.1781, 0.0926, 0.7598], ["B", 0.9043, 0.1271, 0.7841], ["O", 0.3047, 0.6637, 0.9516], ["O", 0.2113, 0.0274, 0.7145], ["Hf", 0.6518, 0.9338, 0.8875], ["O", 0.6841, 0.3019, 0.6676], ["B", 0.454, 0.4249, 0.8707], ["Hf", 0.3857, 0.9406, 0.8279], ["B", 0.7713, 0.9647, 0.9459], ["O", 0.1182, 0.8786, 0.9136], ["B", 0.7977, 0.1823, 0.9283], ["O", 0.9706, 0.3549, 0.7151], ["O", 0.2284, 0.9033, 0.8572], ["Hf", 0.8347, 0.5109, 0.9341], ["B", 0.3795, 0.7806, 0.9309], ["N", 0.4081, 0.4238, 0.9004], ["B", 0.4532, 0.0561, 0.7629], ["N", 0.1438, 0.8337, 0.6717], ["O", 0.6895, 0.4967, 0.6984], ["N", 0.731, 0.838, 0.9599], ["N", 0.2843, 0.7558, 0.7072], ["O", 0.7431, 0.3592, 0.7535], ["B", 0.6249, 0.17, 0.6789], ["N", 0.1098, 0.3333, 0.6732], ["O", 0.9373, 0.6617, 0.7237], ["Hf", 0.0019, 0.8459, 0.7025], ["O", 0.8448, 0.0982, 0.8639], ["B", 0.2811, 0.6308, 0.7006], ["O", 0.1126, 0.1143, 0.8345], ["N", 0.7921, 0.0325, 0.8022], ["N", 0.6079, 0.3311, 0.7988], ["O", 0.4998, 0.4921, 0.671], ["O", 0.9269, 0.2865, 0.9184], ["Hf", 0.8925, 0.8278, 0.9349], ["B", 0.2003, 0.5466, 0.8644], ["Hf", 0.5931, 0.7551, 0.7284], ["O", 0.7727, 0.7787, 0.7066], ["O", 0.7166, 0.7933, 0.7624], ["N", 0.8177, 0.7847, 0.8131], ["O", 0.7082, 0.5472, 0.7712], ["B", 0.1982, 0.8586, 0.9347], ["O", 0.1656, 0.2247, 0.8973], ["B", 0.6836, 0.4111, 0.7723], ["O", 0.5089, 0.487, 0.9593], ["Hf", 0.2989, 0.3926, 0.6951], ["Hf", 0.091, 0.3738, 0.7527], ["N", 0.2573, 0.4379, 0.7829], ["Hf", 0.8887, 0.7684, 0.7702], ["Hf", 0.4879, 0.3372, 0.9333], ["N", 0.8009, 0.106, 0.9556], ["O", 0.8874, 0.429, 0.8084], ["O", 0.1445, 0.8252, 0.9621], ["N", 0.2012, 0.4678, 0.891], ["B", 0.9882, 0.5466, 0.791], ["O", 0.6832, 0.839, 0.853], ["N", 0.2408, 0.8048, 0.7979], ["Hf", 0.901, 0.9592, 0.8418], ["O", 0.3194, 0.8614, 0.9251], ["O", 0.5311, 0.0497, 0.7873], ["B", 0.7872, 0.8519, 0.6803], ["O", 0.4993, 0.0636, 0.7345], ["Hf", 0.7289, 0.2119, 0.7963], ["B", 0.6077, 0.0534, 0.7227], ["O", 0.1522, 0.6379, 0.8627], ["N", 0.6823, 0.3886, 0.9009], ["O", 0.6814, 0.1285, 0.9099], ["N", 0.8332, 0.9726, 0.915], ["N", 0.4227, 0.1518, 0.8341], ["O", 0.4954, 0.8068, 0.9159], ["N", 0.5004, 0.5257, 0.7233], ["B", 0.8387, 0.4151, 0.8384], ["O", 0.3651, 0.2819, 0.794]]}, "structure_after_r2scan": {"lattice_angstrom": [[9.567, 5.524, 0.0], [-9.567, 5.524, 0.0], [0.0, 0.0, 44.55]], "sites_fractional": [["Ga", 0.9963, 0.501, 0.6318], ["Ga", 0.1682, 0.8333, 0.6292], ["Ga", 0.9901, 0.9829, 0.6296], ["Ga", 0.1526, 0.3267, 0.6322], ["Ga", 0.3302, 0.6554, 0.6321], ["Ga", 0.329, 0.1694, 0.6315], ["Ga", 0.5029, 0.4982, 0.6301], ["Ga", 0.6585, 0.8327, 0.6296], ["Ga", 0.4988, 0.0047, 0.6289], ["Ga", 0.6687, 0.3364, 0.6278], ["Ga", 0.8417, 0.6875, 0.6289], ["Ga", 0.8339, 0.1692, 0.6215], ["N", 0.1687, 0.6636, 0.6165], ["N", 0.3333, 0.0048, 0.6157], ["N", 0.1554, 0.1597, 0.6169], ["N", 0.3314, 0.4912, 0.6162], ["N", 0.4921, 0.8313, 0.6169], ["N", 0.4991, 0.3314, 0.6154], ["N", 0.6648, 0.6685, 0.6156], ["N", 0.829, 0.9979, 0.6154], ["N", 0.6668, 0.1678, 0.6131], ["N", 0.8328, 0.5106, 0.6165], ["N", 0.0093, 0.8343, 0.6114], ["N", 0.9974, 0.3368, 0.6135], ["Ga", 0.1674, 0.6663, 0.5725], ["Ga", 0.3325, 0.0009, 0.572], ["Ga", 0.1651, 0.1659, 0.5727], ["Ga", 0.3329, 0.4987, 0.5725], ["Ga", 0.4978, 0.8323, 0.5723], ["Ga", 0.499, 0.3328, 0.5717], ["Ga", 0.6662, 0.6659, 0.5716], ["Ga", 0.8333, 0.9983, 0.5708], ["Ga", 0.6653, 0.1666, 0.5699], ["Ga", 0.8345, 0.5025, 0.5722], ["Ga", 0.0016, 0.8333, 0.5696], ["Ga", 0.0022, 0.3359, 0.5705], ["N", 0.0, 0.5, 0.5571], ["N", 0.1667, 0.8333, 0.5571], ["N", 0.0, 0.0, 0.5571], ["N", 0.1667, 0.3333, 0.5571], ["N", 0.3333, 0.6667, 0.5571], ["N", 0.3333, 0.1667, 0.5571], ["N", 0.5, 0.5, 0.5571], ["N", 0.6667, 0.8333, 0.5571], ["N", 0.5, 0.0, 0.5571], ["N", 0.6667, 0.3333, 0.5571], ["N", 0.8333, 0.6667, 0.5571], ["N", 0.8333, 0.1667, 0.5571], ["Ga", 0.0, 0.5, 0.5132], ["Ga", 0.1667, 0.8333, 0.5132], ["Ga", 0.0, 0.0, 0.5132], ["Ga", 0.1667, 0.3333, 0.5132], ["Ga", 0.3333, 0.6667, 0.5132], ["Ga", 0.3333, 0.1667, 0.5132], ["Ga", 0.5, 0.5, 0.5132], ["Ga", 0.6667, 0.8333, 0.5132], ["Ga", 0.5, 0.0, 0.5132], ["Ga", 0.6667, 0.3333, 0.5132], ["Ga", 0.8333, 0.6667, 0.5132], ["Ga", 0.8333, 0.1667, 0.5132], ["N", 0.1667, 0.6667, 0.4988], ["N", 0.3333, 1.0, 0.4988], ["N", 0.1667, 0.1667, 0.4988], ["N", 0.3333, 0.5, 0.4988], ["N", 0.5, 0.8333, 0.4988], ["N", 0.5, 0.3333, 0.4988], ["N", 0.6667, 0.6667, 0.4988], ["N", 0.8333, 1.0, 0.4988], ["N", 0.6667, 0.1667, 0.4988], ["N", 0.8333, 0.5, 0.4988], ["N", 0.0, 0.8333, 0.4988], ["N", 1.0, 0.3333, 0.4988], ["Ga", 0.1667, 0.6667, 0.4549], ["Ga", 0.3333, 1.0, 0.4549], ["Ga", 0.1667, 0.1667, 0.4549], ["Ga", 0.3333, 0.5, 0.4549], ["Ga", 0.5, 0.8333, 0.4549], ["Ga", 0.5, 0.3333, 0.4549], ["Ga", 0.6667, 0.6667, 0.4549], ["Ga", 0.8333, 1.0, 0.4549], ["Ga", 0.6667, 0.1667, 0.4549], ["Ga", 0.8333, 0.5, 0.4549], ["Ga", 0.0, 0.8333, 0.4549], ["Ga", 1.0, 0.3333, 0.4549], ["N", 0.0, 0.5, 0.4405], ["N", 0.1667, 0.8333, 0.4405], ["N", 0.0, 0.0, 0.4405], ["N", 0.1667, 0.3333, 0.4405], ["N", 0.3333, 0.6667, 0.4405], ["N", 0.3333, 0.1667, 0.4405], ["N", 0.5, 0.5, 0.4405], ["N", 0.6667, 0.8333, 0.4405], ["N", 0.5, 0.0, 0.4405], ["N", 0.6667, 0.3333, 0.4405], ["N", 0.8333, 0.6667, 0.4405], ["N", 0.8333, 0.1667, 0.4405], ["Ga", 0.0, 0.5, 0.3966], ["Ga", 0.1667, 0.8333, 0.3966], ["Ga", 0.0, 0.0, 0.3966], ["Ga", 0.1667, 0.3333, 0.3966], ["Ga", 0.3333, 0.6667, 0.3966], ["Ga", 0.3333, 0.1667, 0.3966], ["Ga", 0.5, 0.5, 0.3966], ["Ga", 0.6667, 0.8333, 0.3966], ["Ga", 0.5, 0.0, 0.3966], ["Ga", 0.6667, 0.3333, 0.3966], ["Ga", 0.8333, 0.6667, 0.3966], ["Ga", 0.8333, 0.1667, 0.3966], ["N", 0.1667, 0.6667, 0.3822], ["N", 0.3333, 1.0, 0.3822], ["N", 0.1667, 0.1667, 0.3822], ["N", 0.3333, 0.5, 0.3822], ["N", 0.5, 0.8333, 0.3822], ["N", 0.5, 0.3333, 0.3822], ["N", 0.6667, 0.6667, 0.3822], ["N", 0.8333, 1.0, 0.3822], ["N", 0.6667, 0.1667, 0.3822], ["N", 0.8333, 0.5, 0.3822], ["N", 0.0, 0.8333, 0.3822], ["N", 1.0, 0.3333, 0.3822], ["H", 0.3333, 1.0, 0.3593], ["H", 0.1667, 0.1667, 0.3593], ["H", 0.3333, 0.5, 0.3593], ["H", 0.5, 0.8333, 0.3593], ["H", 0.6667, 0.6667, 0.3593], ["H", 0.6667, 0.1667, 0.3593], ["H", 0.8333, 0.5, 0.3593], ["H", 0.0, 0.8333, 0.3593], ["H", 1.0, 0.3333, 0.3593], ["Ga", 0.9963, 0.4963, 0.0025], ["Ga", 0.1628, 0.8322, 0.0009], ["Ga", 0.004, 0.0039, 0.0005], ["Ga", 0.166, 0.334, 0.9991], ["Ga", 0.3318, 0.666, 0.9976], ["Ga", 0.338, 0.171, 0.9986], ["Ga", 0.5023, 0.4987, 0.0004], ["Ga", 0.6753, 0.8306, 0.9996], ["Ga", 0.4987, 0.0006, 0.0049], ["Ga", 0.6669, 0.338, 0.9997], ["Ga", 0.8307, 0.6651, 0.0034], ["Ga", 0.8311, 0.1615, 0.998], ["N", 0.1682, 0.6667, 0.0139], ["N", 0.3318, 0.9994, 0.0143], ["N", 0.1711, 0.1708, 0.0138], ["N", 0.3323, 0.5022, 0.013], ["N", 0.5012, 0.832, 0.0119], ["N", 0.5013, 0.3321, 0.0159], ["N", 0.6645, 0.6643, 0.0164], ["N", 0.8373, 0.0029, 0.0154], ["N", 0.6669, 0.1678, 0.0134], ["N", 0.8331, 0.4994, 0.0163], ["N", 0.9995, 0.8359, 0.0154], ["N", 0.9969, 0.3281, 0.0143], ["Ga", 0.1673, 0.6667, 0.058], ["Ga", 0.3323, 0.0008, 0.0584], ["Ga", 0.1675, 0.1676, 0.0577], ["Ga", 0.3331, 0.5001, 0.0574], ["Ga", 0.5002, 0.8316, 0.0578], ["Ga", 0.5003, 0.3332, 0.0584], ["Ga", 0.666, 0.666, 0.059], ["Ga", 0.8344, 0.0009, 0.0582], ["Ga", 0.6686, 0.1687, 0.0581], ["Ga", 0.8328, 0.4996, 0.0591], ["Ga", 0.9996, 0.8342, 0.0587], ["Ga", 0.9994, 0.3315, 0.0579], ["N", 0.0, 0.5, 0.0727], ["N", 0.1667, 0.8333, 0.0727], ["N", 0.0, 0.0, 0.0727], ["N", 0.1667, 0.3333, 0.0727], ["N", 0.3333, 0.6667, 0.0727], ["N", 0.3333, 0.1667, 0.0727], ["N", 0.5, 0.5, 0.0727], ["N", 0.6667, 0.8333, 0.0727], ["N", 0.5, 0.0, 0.0727], ["N", 0.6667, 0.3333, 0.0727], ["N", 0.8333, 0.6667, 0.0727], ["N", 0.8333, 0.1667, 0.0727], ["Ga", 0.0, 0.5, 0.1166], ["Ga", 0.1667, 0.8333, 0.1166], ["Ga", 0.0, 0.0, 0.1166], ["Ga", 0.1667, 0.3333, 0.1166], ["Ga", 0.3333, 0.6667, 0.1166], ["Ga", 0.3333, 0.1667, 0.1166], ["Ga", 0.5, 0.5, 0.1166], ["Ga", 0.6667, 0.8333, 0.1166], ["Ga", 0.5, 0.0, 0.1166], ["Ga", 0.6667, 0.3333, 0.1166], ["Ga", 0.8333, 0.6667, 0.1166], ["Ga", 0.8333, 0.1667, 0.1166], ["N", 0.1667, 0.6667, 0.131], ["N", 0.3333, 1.0, 0.131], ["N", 0.1667, 0.1667, 0.131], ["N", 0.3333, 0.5, 0.131], ["N", 0.5, 0.8333, 0.131], ["N", 0.5, 0.3333, 0.131], ["N", 0.6667, 0.6667, 0.131], ["N", 0.8333, 1.0, 0.131], ["N", 0.6667, 0.1667, 0.131], ["N", 0.8333, 0.5, 0.131], ["N", 0.0, 0.8333, 0.131], ["N", 1.0, 0.3333, 0.131], ["Ga", 0.1667, 0.6667, 0.1749], ["Ga", 0.3333, 1.0, 0.1749], ["Ga", 0.1667, 0.1667, 0.1749], ["Ga", 0.3333, 0.5, 0.1749], ["Ga", 0.5, 0.8333, 0.1749], ["Ga", 0.5, 0.3333, 0.1749], ["Ga", 0.6667, 0.6667, 0.1749], ["Ga", 0.8333, 1.0, 0.1749], ["Ga", 0.6667, 0.1667, 0.1749], ["Ga", 0.8333, 0.5, 0.1749], ["Ga", 0.0, 0.8333, 0.1749], ["Ga", 1.0, 0.3333, 0.1749], ["N", 0.0, 0.5, 0.1893], ["N", 0.1667, 0.8333, 0.1893], ["N", 0.0, 0.0, 0.1893], ["N", 0.1667, 0.3333, 0.1893], ["N", 0.3333, 0.6667, 0.1893], ["N", 0.3333, 0.1667, 0.1893], ["N", 0.5, 0.5, 0.1893], ["N", 0.6667, 0.8333, 0.1893], ["N", 0.5, 0.0, 0.1893], ["N", 0.6667, 0.3333, 0.1893], ["N", 0.8333, 0.6667, 0.1893], ["N", 0.8333, 0.1667, 0.1893], ["Ga", 0.0, 0.5, 0.2332], ["Ga", 0.1667, 0.8333, 0.2332], ["Ga", 0.0, 0.0, 0.2332], ["Ga", 0.1667, 0.3333, 0.2332], ["Ga", 0.3333, 0.6667, 0.2332], ["Ga", 0.3333, 0.1667, 0.2332], ["Ga", 0.5, 0.5, 0.2332], ["Ga", 0.6667, 0.8333, 0.2332], ["Ga", 0.5, 0.0, 0.2332], ["Ga", 0.6667, 0.3333, 0.2332], ["Ga", 0.8333, 0.6667, 0.2332], ["Ga", 0.8333, 0.1667, 0.2332], ["N", 0.1667, 0.6667, 0.2476], ["N", 0.3333, 1.0, 0.2476], ["N", 0.1667, 0.1667, 0.2476], ["N", 0.3333, 0.5, 0.2476], ["N", 0.5, 0.8333, 0.2476], ["N", 0.5, 0.3333, 0.2476], ["N", 0.6667, 0.6667, 0.2476], ["N", 0.8333, 1.0, 0.2476], ["N", 0.6667, 0.1667, 0.2476], ["N", 0.8333, 0.5, 0.2476], ["N", 0.0, 0.8333, 0.2476], ["N", 1.0, 0.3333, 0.2476], ["H", 0.3333, 1.0, 0.2705], ["H", 0.1667, 0.1667, 0.2705], ["H", 0.3333, 0.5, 0.2705], ["H", 0.5, 0.8333, 0.2705], ["H", 0.6667, 0.6667, 0.2705], ["H", 0.6667, 0.1667, 0.2705], ["H", 0.8333, 0.5, 0.2705], ["H", 0.0, 0.8333, 0.2705], ["H", 1.0, 0.3333, 0.2705], ["N", 0.9754, 0.4641, 0.6722], ["Hf", 0.1358, 0.4963, 0.9304], ["N", 0.3166, 0.2058, 0.6727], ["B", 0.0266, 0.379, 0.6852], ["O", 0.1069, 0.9257, 0.7881], ["O", 0.3444, 0.3626, 0.8581], ["O", 0.6394, 0.9587, 0.7269], ["O", 0.5618, 0.6073, 0.8097], ["Hf", 0.0333, 0.1678, 0.9291], ["O", 0.4666, 0.6986, 0.766], ["O", 0.0342, 0.0238, 0.9579], ["O", 0.0189, 0.2985, 0.8352], ["B", 0.7256, 0.487, 0.876], ["O", 0.541, 0.0074, 0.8644], ["Hf", 0.6536, 0.8295, 0.8074], ["Hf", 0.2512, 0.0952, 0.8688], ["O", 0.529, 0.0507, 0.6687], ["Hf", 0.464, 0.4967, 0.7726], ["N", 0.0992, 0.5396, 0.7745], ["O", 0.3645, 0.1821, 0.9587], ["O", 0.4721, 0.8183, 0.8198], ["N", 0.79, 0.2799, 0.8466], ["O", 0.9982, 0.9329, 0.7398], ["O", 0.8421, 0.6634, 0.9625], ["O", 0.884, 0.6927, 0.9066], ["Hf", 0.7289, 0.5835, 0.8231], ["N", 0.8971, 0.8405, 0.6622], ["B", 0.5795, 0.5075, 0.7005], ["O", 0.9837, 0.484, 0.9619], ["O", 0.0545, 0.1635, 0.781], ["O", 0.023, 0.9242, 0.8754], ["B", 0.4833, 0.2755, 0.8141], ["O", 0.6834, 0.3608, 0.9589], ["O", 0.1435, 0.3377, 0.9571], ["O", 0.9006, 0.2401, 0.7696], ["N", 0.6124, 0.492, 0.8612], ["O", 0.6637, 0.8268, 0.6712], ["Hf", 0.2101, 0.3314, 0.8226], ["B", 0.2724, 0.1073, 0.693], ["N", 0.9948, 0.6821, 0.7935], ["B", 0.8936, 0.2297, 0.8497], ["O", 0.2651, 0.5369, 0.8361], ["O", 0.2471, 0.5223, 0.7193], ["B", 0.2388, 0.8058, 0.6877], ["O", 0.4202, 0.1739, 0.8978], ["Hf", 0.0677, 0.7425, 0.8792], ["O", 0.6921, 0.1802, 0.7069], ["Hf", 0.5928, 0.206, 0.8769], ["O", 0.0435, 0.5931, 0.9117], ["B", 0.2856, 0.3815, 0.8909], ["Hf", 0.3025, 0.6553, 0.7956], ["N", 0.8543, 0.5409, 0.8555], ["Hf", 0.8386, 0.4392, 0.708], ["O", 0.3609, 0.1092, 0.768], ["B", 0.1293, 0.8111, 0.7931], ["O", 0.2309, 0.2708, 0.7323], ["O", 0.3379, 0.6036, 0.6722], ["Hf", 0.1783, 0.0933, 0.7578], ["B", 0.9163, 0.137, 0.7851], ["O", 0.3169, 0.6632, 0.9526], ["O", 0.2179, 0.0199, 0.7148], ["Hf", 0.6574, 0.9447, 0.8879], ["O", 0.6859, 0.3042, 0.6675], ["B", 0.4769, 0.4415, 0.8743], ["Hf", 0.3994, 0.9566, 0.8271], ["B", 0.7758, 0.9728, 0.9461], ["O", 0.1866, 0.8904, 0.9105], ["B", 0.8084, 0.1914, 0.9286], ["O", 0.977, 0.3488, 0.7153], ["O", 0.2323, 0.9145, 0.8534], ["Hf", 0.8531, 0.5226, 0.9344], ["B", 0.4004, 0.7936, 0.9361], ["N", 0.4308, 0.4392, 0.9035], ["B", 0.4609, 0.0761, 0.764], ["N", 0.1567, 0.8387, 0.6711], ["O", 0.6889, 0.4879, 0.7021], ["N", 0.7334, 0.8448, 0.9605], ["N", 0.3044, 0.7624, 0.7049], ["O", 0.7542, 0.3661, 0.7565], ["B", 0.6291, 0.174, 0.6795], ["N", 0.1141, 0.3252, 0.6734], ["O", 0.95, 0.6469, 0.7193], ["Hf", 0.003, 0.8266, 0.7024], ["O", 0.8587, 0.11, 0.8653], ["B", 0.2901, 0.6316, 0.6991], ["O", 0.1311, 0.1245, 0.8367], ["N", 0.8024, 0.0488, 0.8036], ["N", 0.6294, 0.3541, 0.8022], ["O", 0.5071, 0.4874, 0.6722], ["O", 0.94, 0.2933, 0.9187], ["Hf", 0.8925, 0.8348, 0.9358], ["B", 0.2215, 0.5573, 0.8646], ["Hf", 0.6024, 0.7653, 0.7302], ["O", 0.779, 0.7754, 0.7085], ["O", 0.7273, 0.8078, 0.7643], ["N", 0.8395, 0.8032, 0.8163], ["O", 0.7258, 0.5629, 0.7724], ["B", 0.2312, 0.879, 0.9382], ["O", 0.1835, 0.2279, 0.8987], ["B", 0.6989, 0.4259, 0.7746], ["O", 0.5143, 0.4872, 0.9611], ["Hf", 0.306, 0.3921, 0.6952], ["Hf", 0.1035, 0.3842, 0.7529], ["N", 0.2703, 0.4452, 0.7826], ["Hf", 0.8985, 0.7838, 0.7733], ["Hf", 0.5015, 0.3419, 0.9344], ["N", 0.807, 0.114, 0.9561], ["O", 0.9076, 0.4446, 0.8095], ["O", 0.137, 0.8394, 0.9608], ["N", 0.2187, 0.4725, 0.89], ["B", 0.0042, 0.5596, 0.791], ["O", 0.6968, 0.852, 0.8544], ["N", 0.2599, 0.8205, 0.7961], ["Hf", 0.9238, 0.9747, 0.8458], ["O", 0.3643, 0.8942, 0.9424], ["O", 0.5438, 0.0754, 0.7879], ["B", 0.7766, 0.8177, 0.6798], ["O", 0.4934, 0.0568, 0.7357], ["Hf", 0.7468, 0.2288, 0.7972], ["B", 0.6078, 0.0585, 0.724], ["O", 0.184, 0.6581, 0.8643], ["N", 0.7007, 0.402, 0.9022], ["O", 0.6936, 0.1395, 0.9103], ["N", 0.8368, 0.9788, 0.9159], ["N", 0.444, 0.1717, 0.8376], ["O", 0.5017, 0.8163, 0.9167], ["N", 0.5073, 0.5338, 0.7245], ["B", 0.8593, 0.4305, 0.8394], ["O", 0.3916, 0.3161, 0.8015]]}, "definitions": "The barrier for holes is the channel's valence edge less the insulator's, and that for electrons is the insulator's conduction edge less the channel's. By our own rule, the glass's valence edge passes over one filled level for every 20 anions, which in oxides usually puts it 0.2 to 0.7 eV under the highest, and with nitrogen can put it further. Its conduction edge passes over up to as many empty levels that are spread over fewer than ten atoms.", "run_times": ["r²SCAN and HSE06 on the channel's crystal (4 atoms): 11 s on 16 vCPUs (Intel Xeon).", "melt, quench and vibrations of the glass with PET-MAD, 6 runs (116 atoms): 1,076 to 1,955 s each on 4 vCPUs (Intel Xeon).", "r²SCAN relaxation of the glass in the DFT code, 6 runs (116 atoms): 226 to 968 s each on 16 vCPUs (AMD EPYC, Intel Xeon).", "levels of the glass in the DFT code, once with HSE06 and twice with dielectric-dependent PBE0, 6 runs (116 atoms): 600 to 938 s each on 16 vCPUs (Intel Xeon).", "melt and quench of the insulator on the channel with PET-MAD, 10 runs (297 atoms): 911 to 1,652 s each on 16 vCPUs (Intel Xeon).", "r²SCAN relaxation of the stack in the DFT code, 10 runs (387 atoms): 538 to 1,316 s each on 16 vCPUs (AMD EPYC, Intel Xeon)."]}